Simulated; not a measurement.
{"formula": "Mg4NiPt2", "space_group": "R-3m", "property": "plasma frequency and Fermi velocity", "method": {"name": "r²SCAN", "program": "The DFT code and BoltzTraP2 26.3.1", "known_error": "In our tests on 28 metals, its plasma frequencies missed the measured ones by 13% in the median and were mostly too high, most of all in the magnets Fe and FeSn, at 1.7 and 2.6 times the measured."}, "notes": ["BoltzTraP2 interpolated the bands from 213 irreducible k-points. The sums over the Fermi surface are at 300 K, without spin–orbit coupling. The plasma frequency is Drude's, unscreened. All electrons are taken to have one mean free path λ, which isn't calculated. Correlations that make electrons heavier are left out."], "structure": {"cell": {"a": 4.41, "c": 21.06}, "sites": [["Mg", "6c", 0, 0, 0.1278], ["Mg", "6c", 0, 0, 0.381], ["Ni", "3a", 0, 0, 0], ["Pt", "6c", 0, 0, 0.2556]], "relaxed_in": "r²SCAN", "starting_structure": "a calculated one from the Alexandria database"}, "values": {"plasma_frequency_eV": 4.88, "rms_fermi_velocity_1e5_m_per_s": 6.52, "resistivity_times_mean_free_path_1e-16_ohm_m2": 14.1, "lowest_plasma_frequency_eV": 4.38, "highest_plasma_frequency_eV": 5.12, "resistivity_times_mean_free_path_along_best_axis_1e-16_ohm_m2": 13.0, "resistivity_times_mean_free_path_along_worst_axis_1e-16_ohm_m2": 17.0}, "ground_state": {"method": "r²SCAN", "program": "dft", "energy_above_hull_meV_per_atom": 55, "magnetic_order": "none"}, "notes_on_the_results": {"notes": ["The plasma frequency is 5.12 eV in the ab plane and 4.38 along c, with a root mean square of 4.88. On their own k-mesh, these sums have 0.36 states per eV and atom at the Fermi level.", "The resistivity times λ is 13.0 × 10⁻¹⁶ Ω m² in the ab plane and 17.0 along c, with a harmonic mean of 14.1."]}, "run_times": {"this_property": ["r²SCAN single point with band energies, 2 runs (7 atoms, 392 k-points): 14 s (bands at 88 k-points) and 19 s (bands at 213 k-points) on 4 vCPUs (AMD EPYC).", "r²SCAN single point with band energies (7 atoms, 392 k-points, bands at 320 k-points): 9 s on 16 vCPUs (AMD EPYC).", "BoltzTraP2, band interpolation and Boltzmann transport, 2 runs (7 atoms, 4 bands): 8 s (88 irreducible k-points) and 8 s (213 irreducible k-points) on 4 vCPUs (Intel Xeon).", "Together these used 5.7 vCPU-minutes."]}}